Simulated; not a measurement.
{"film": "amorphous Ga₂O₃", "defect": "an oxygen vacancy", "method": "Plane-wave PAW DFT in VASP 6.6.1, with the potentials In_d, Ga_d_GW, Zn, O and H, at 450 eV, in a periodic amorphous cell of about 72 metal atoms, made self-consistent at the one k-point (¼, ¼, ¼). Each run begins with a rough one in PBEsol, which in a charged cell gives a BRMIX warning, as it starts from neutral atoms. Every run is a single point at a structure that r²SCAN relaxed in our DFT code, in a cell that a learned potential had quenched. A defect's structure is a minimum from a search about one site. It needn't be the lowest there, nor its charge the stable one. The cell has one defect for about 100 O, and a uniform background cancels any charge. Its O are matched to the perfect film's by the least movement, which also names any vacant site, and a distance from the defect is from the nearest of that site and its H. r²SCAN and LAK are meta-GGAs, and HSE06 is a screened hybrid. A shift is a core electron's binding energy, as XPS sees it, less its element's mean in the perfect cell. An initial-state shift has no hole, and is that of the depth of r²SCAN's 1s level, for the metals too. A shift with the hole comes from the cost in total energy of taking an electron from one atom's O 1s, In 3d, Ga 2p or Zn 2p shell and out of the cell, while the valence electrons relax, without spin, and the atoms and the other core electrons are held. That cost less the 1s level's depth is set against its mean over eight O, or two atoms of that metal, drawn at random from the perfect cell, and the difference is added to the initial-state shift. A defect's cell is aligned with the perfect one on the levels of the half of the atoms that lie furthest from the defect. The atoms described are any hydroxyl's O, the nearest metal to any H on metal and, where electrons are trapped, the nearby metal or pair of metals whose spheres gain most s electrons in r²SCAN. Beside an H, those must also match the metals that hold the electrons in our DFT code. If that leaves no O or no metal, the most changed one is added, which is that within 4 Å whose 1s level the defect moves most, up or down. In, Ga and Zn count as bonded to O within 2.65, 2.35 and 2.5 Å, and to H within 2.45, 2.2 and 2.25, and H to O within 1.3.", "film's_making": "The film is modelled by 8 cubic, periodic and stoichiometric cells of 180 atoms, with no surface and no hydrogen of their own. A learned potential cooled each from a melt, at 10 K/ps from 1,900 to 700 K, at no pressure. r²SCAN relaxed the cells to zero pressure, though a cube keeps a shear stress of about 1 GPa, and aged them: it put a vacancy (neutral, and +2) or a proton at each O, or a hydride beside each metal atom, relaxed, undid that and relaxed again, and kept any form that was over 0.04 eV lower with no O–O or metal–metal bond. A wider search can still find lower ones. A sputtered or ALD film isn't made so, and its structure may differ.", "known_errors": "An initial-state shift can have the wrong sign beside a defect: in our first 450 or so defects, r²SCAN's hole added 0.4 to 1.0 eV at a hydroxyl, and took 0.3 to 1.0 eV from a metal with trapped electrons, 0.2 ± 0.1 from a hydride's metal and 0.1 ± 0.2 from an O beside a vacancy. Beside a charged defect that was alone, with no free carriers, the shifts would be roughly 0.2 eV higher for each positive charge and lower for each negative one, which can be 100% of them, and that isn't added. The few drawn atoms leave the zero of the shifts with a hole unsure by about 0.04 eV, or 8% of a shift of 0.5 eV. In five defects' cells, a cutoff of 600 eV or four k-points moved r²SCAN's shifts by at most 0.01 eV, or 2% of their mean size. Between gases, such shifts were within about 5% of those of PySCF with all electrons, though each metal had only two or three gases. No larger cell was tried, and no second code has repeated a film.", "lab_check": "Against hydroxyls' measured O 1s shifts in eight crystalline hydroxides and oxyhydroxides, r²SCAN's were 14% (0.16 eV) off on average, mostly too small, which passes our bar of 25%. LAK's and HSE06's were 12% off. In amorphous InGaZnO₄, ZnGa₂O₄ and ZnAl₂O₄, seven separations of O 1s from a metal's line, less the same in that metal's own oxide, were 92% (0.23 eV) off in r²SCAN, which misses that bar, though the sources themselves scatter by 0.1 to 0.3 eV. The shifts of metal–metal bonds in GaSe and InSe had the right sign and were 33% too small, but are too few for a test. No shift at a vacancy or a hydride was checked.", "series": "XPS shifts: oxygen vacancies in amorphous Ga₂O₃", "cell": {"name": "cell 5, site 112", "atoms_with_no_defect": "Ga72 O108", "side_Å": 12.87, "film's_density_g/cm³": 5.26}, "charge": "+2", "metals_about_the_vacant_site_in_the_perfect_film": "Ga4", "atoms_within_4_Å_of_the_defect_or_described_below,_by_their_numbers_in_this_cell,_xyz_in_Å": "the vacant site: 0.00 0.00 0.00; O 168: 0.35 -0.61 -1.28; O 141: -0.09 -1.23 1.54; Ga 4: 0.25 1.25 -1.65; Ga 56: -0.74 -1.94 -0.30; Ga 38: -1.20 1.57 1.21; Ga 11: 1.30 -0.10 1.97; O 93: -0.70 2.34 -0.41; O 79: -2.49 0.30 0.46; O 157: 0.46 1.55 2.10; O 142: 2.07 1.50 -1.56; O 146: 2.88 0.26 1.08; Ga 10: 1.64 -1.98 -1.75; O 148: 0.75 -3.08 -0.51; O 80: -2.24 0.37 -2.44; O 89: -1.65 -2.23 -1.95; O 77: -2.20 -2.48 0.80; Ga 62: 3.31 0.45 -0.73; Ga 19: -1.50 -2.06 2.45; Ga 29: -3.34 -0.23 -1.15; O 163: 3.27 -1.34 -1.23; O 164: -0.37 2.17 -3.11; Ga 27: -1.42 -1.07 -3.40; O 123: -2.33 1.69 2.62", "atoms": [{"line": "O 1s of atom 168", "is": "the most changed O within 4 Å", "neighbours_(and_how_many_O_each_metal_has)": "Ga at 1.90 Å (4 O), Ga at 1.94 Å (4 O), Ga at 1.98 Å (5 O)", "from_the_defect_Å": 1.47, "in_the_perfect_film": "Ga at 1.82 Å (4 O), Ga at 1.97 Å (6 O), Ga at 1.98 Å (5 O)", "moved_from_there_Å": 1.29, "initial-state_shift_in_r²SCAN_eV": 0.83, "of_which_the_change_from_the_perfect_film_eV": 1.14, "shift_with_the_hole_eV": {"r²SCAN": 0.61, "LAK": 0.64, "HSE06": 0.63}}, {"line": "Ga 2p of atom 38", "is": "the most changed metal within 4 Å", "neighbours": "O at 1.82, 1.85, 1.88 and 1.97 Å; nearest metal Ga at 2.82 Å", "from_the_defect_Å": 2.32, "in_the_perfect_film": "O at 1.86, 1.90, 1.95, 1.98 and 2.01 Å; nearest metal Ga at 2.90 Å", "moved_from_there_Å": 0.32, "initial-state_shift_in_r²SCAN_eV": 0.79, "of_which_the_change_from_the_perfect_film_eV": 0.72, "shift_with_the_hole_eV": {"r²SCAN": 0.75, "LAK": 0.78, "HSE06": 0.78}}], "other_atoms_within_4_Å": {"columns": "the atom (and its neighbours), its distance from the defect in Å, its initial-state shift in r²SCAN, and the change in that from the perfect film, in eV", "rows": ["O 141 (Ga3) 1.97 0.96 0.80", "Ga 4 (4 O, was 5 O) 2.08 0.51 0.68", "Ga 56 (5 O) 2.10 0.71 0.29", "Ga 11 (4 O, was 5 O) 2.37 0.64 0.40", "O 93 (Ga3) 2.48 0.81 0.87", "O 79 (Ga3) 2.55 0.61 0.64", "O 157 (Ga3) 2.65 0.47 0.60", "O 142 (Ga3) 3.00 0.29 0.34", "O 146 (Ga3) 3.09 0.64 0.33", "Ga 10 (4 O) 3.11 0.73 0.59", "O 148 (Ga3) 3.21 0.62 0.12", "O 80 (Ga3) 3.33 0.34 0.31", "O 89 (Ga3) 3.39 0.10 0.17", "O 77 (Ga3) 3.41 0.52 0.13", "Ga 62 (4 O) 3.42 0.28 0.20", "Ga 19 (4 O) 3.53 0.56 0.41", "Ga 29 (4 O) 3.53 0.57 0.32", "O 163 (Ga3) 3.74 0.69 0.18", "O 164 (Ga3) 3.81 -0.10 0.52", "Ga 27 (5 O, was 6 O) 3.84 -0.05 0.27", "O 123 (Ga3) 3.90 0.16 0.24"]}, "initial-state_shifts_in_r²SCAN_of_the_cell's_107_O": {"mean_change_from_the_perfect_film_of_the_14_within_4_Å_eV": 0.46, "greatest_eV": {"here": 1.25, "at_the_same_sites_in_the_perfect_film": 1.3}, "number_over_+0.8_eV": {"here": 7, "at_the_same_sites_in_the_perfect_film": 1}}, "rough_addition_to_the_shifts_beside_the_defect_if_it_were_alone,_with_no_background_or_free_carriers,_as_a_point_charge_in_the_film's_calculated_static_permittivity_eV": 0.47, "mean_seconds_for_one_hole_on_16_vCPUs,_with_the_last_two_starting_from_r²SCAN's_orbitals": {"the start in PBEsol": 292, "r²SCAN": 437, "LAK": 445, "HSE06": 2956}, "run_times": ["r²SCAN ground state, with core levels and field gradients, in VASP, 2 runs (179 to 180 atoms): 764 to 892 s each on 16 vCPUs (AMD EPYC).", "single points with a core hole in r²SCAN, then LAK, then HSE06, in VASP, 2 runs (179 atoms): 3,172 to 5,093 s each on 16 vCPUs (AMD EPYC, Intel Xeon).", "LAK ground state, with core levels and field gradients, in VASP (179 atoms): 745 s on 16 vCPUs (AMD EPYC).", "HSE06 ground state, with core levels and field gradients, in VASP (179 atoms): 3,027 s on 16 vCPUs (AMD EPYC)."]}